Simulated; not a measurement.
{"material": "amorphous Ga₂Sn₂O₇ on monolayer WSe₂", "family": "amorphous insulators on monolayer channels", "design": {"channel": "WSe2", "host": "Ga", "guest": "Sn", "share": 0.5, "nitrogen": 0}, "what": "one periodic stack of amorphous Ga₂Sn₂O₇ and monolayer WSe₂, with two interfaces", "formula": "Ga24Sn24W12H8O88Se24", "method": "A stack is periodic, with one perfect trigonal prismatic sheet of 12 formula units between the two faces of a film of the insulator. The film was melted and quenched alone by the learned potential PET-MAD, with every mass set to 25 u, and four hydrogens on each face, which extra anions balance (two H₂O in an oxide). Restraints kept it within 21 Å, the anions apart, and each hydrogen on an anion near its face. That potential, with D3's dispersion, laid the sheet on the film and set the stack's height. Then r²SCAN+rVV10 relaxed its atoms for up to about eight steps at Γ, and r²SCAN at one other k-point lined up the sheet and the film's middle by the potentials at their atoms. The insulator's edges are medians over 6 cells of the glass alone, which PET-MAD quenched and r²SCAN relaxed. They are from PBE0 with 1/ε∞ of exact exchange, in one snapshot of PET-MAD's zero-point and 300 K vibrations. The sheet is cut from the 2H crystal, as r²SCAN+rVV10 relaxes that. Its edges are the free sheet's in HSE06, each moved as spin–orbit coupling moves r²SCAN's. The code is our DFT code, but for the crystal, the spin–orbit shifts and the glass's ε∞, which are VASP's.", "check_against_measurements": {"summary": "This method failed its check, against 20 barriers for holes by photoemission on MoS₂ and WS₂ of one or more layers. A change of insulator was 1.31 eV off (root mean square), where 0.5 was allowed and predicting no change gives 1.28. The values were 1.0 eV off, and the worst, one each of TiO₂ and ZnO, 2.5 eV. Three changes of channel on silica were 0.95 eV off, against 0.57. Six conduction edges by internal photoemission were from 0.4 eV too low to 1.4 eV too high. These figures are from before hydrogen was tethered to the anions in the melt. The channel's gap, which the barrier for electrons subtracts, is unchecked, as are the density, the permittivity and the bonds.", "properties": {}}, "caveats": ["The barriers rest on the dipoles of the film's faces, which the potential and the assumed amount of hydrogen set, and the standard errors leave that out. The potential feels no long-range field, and nothing keeps a film unpolarised. So a stack's barriers are for the film's middle, between faces whose own can differ by 2 eV. An insulator that is grown on a sheet may meet it quite differently, and its screening of the sheet's gap isn't included.", "A stack has a gap if r²SCAN gives it over 0.3 eV at its one k-point. The others are averaged in, and the mean is unsound if they are the majority.", "By our own rule, a cell is partly crystallised if its cations' strongest Bragg peak is over half a perfect crystal's. Glassy ones have 0.15 to 0.4 of it, and some lie between.", "The hybrid's gaps of these glasses can miss those of real films by about 2 eV either way. Silica's is 9.9 eV against a measured 8.9 (Afanas'ev and Stesmans, 2000).", "The quick quench leaves defects in some films, such as molecules of water, or silicon with under four anions."], "this_stack": {"electron_barrier_ev": -1.633, "hole_barrier_ev": 3.247, "r2scan_gap_at_one_k_point_ev": 0.655}, "mean_of_all_stacks": {"electron_barrier_ev": -1.832, "hole_barrier_ev": 3.447, "percent_with_a_gap": 56.25}, "partly_crystallised": false, "strongest_bragg_peak_of_the_cations": 0.205, "closest_pair_across_without_hydrogen": {"atoms": "Se–O", "angstrom": 3.05}, "hydrogens_on_no_anion": 0, "oxygens_with_two_or_more_hydrogens": 0, "quench_ps": 15.3, "structure_from_learned_potential": {"lattice_angstrom": [[11.424, 0.0, 0.0], [-5.712, 9.894, 0.0], [0.0, 0.0, 26.133]], "sites_fractional": [["W", 0.1721, 0.6642, 0.0615], ["Se", 0.8386, 0.3301, 0.9981], ["Se", 0.8363, 0.3286, 0.1246], ["W", 0.3377, 0.9967, 0.0604], ["Se", 0.0058, 0.6656, 0.9987], ["Se", 0.0047, 0.6641, 0.1252], ["W", 0.1711, 0.1645, 0.0607], ["Se", 0.8381, 0.8302, 0.9976], ["Se", 0.8372, 0.831, 0.1252], ["W", 0.3377, 0.4978, 0.0604], ["Se", 0.004, 0.1638, 0.9975], ["Se", 0.0041, 0.1631, 0.1248], ["W", 0.5045, 0.8298, 0.0607], ["Se", 0.1704, 0.4975, 0.9973], ["Se", 0.1719, 0.4971, 0.1249], ["W", 0.5042, 0.3311, 0.0599], ["Se", 0.1704, 0.997, 0.9974], ["Se", 0.1731, 0.9995, 0.1245], ["W", 0.6711, 0.6638, 0.0612], ["Se", 0.3372, 0.3309, 0.9966], ["Se", 0.3379, 0.3316, 0.1236], ["W", 0.8374, 0.9965, 0.0611], ["Se", 0.5055, 0.6637, 0.9971], ["Se", 0.5039, 0.6634, 0.1247], ["W", 0.6716, 0.162, 0.0601], ["Se", 0.3377, 0.8295, 0.9971], ["Se", 0.3392, 0.8319, 0.1245], ["W", 0.8381, 0.4972, 0.0614], ["Se", 0.5047, 0.1634, 0.9964], ["Se", 0.5061, 0.1642, 0.122], ["W", 0.0047, 0.8316, 0.0617], ["Se", 0.6729, 0.4982, 0.9972], ["Se", 0.6698, 0.4956, 0.1244], ["W", 0.0048, 0.3304, 0.0614], ["Se", 0.6712, 0.9954, 0.9966], ["Se", 0.6708, 0.9969, 0.1242], ["O", 0.6514, 0.0697, 0.3366], ["O", 0.2687, 0.5248, 0.5504], ["Sn", 0.009, 0.654, 0.3636], ["O", 0.7669, 0.5876, 0.5577], ["Sn", 0.5468, 0.7017, 0.3513], ["O", 0.4508, 0.1726, 0.8118], ["O", 0.1935, 0.1885, 0.7836], ["O", 0.8148, 0.8317, 0.4885], ["O", 0.9161, 0.083, 0.4066], ["Ga", 0.1207, 0.5483, 0.7605], ["O", 0.4346, 0.7917, 0.3894], ["O", 0.7254, 0.0865, 0.7615], ["O", 0.191, 0.663, 0.337], ["Ga", 0.7021, 0.8953, 0.5033], ["Sn", 0.6151, 0.2886, 0.6046], ["O", 0.5777, 0.554, 0.4602], ["Ga", 0.1667, 0.7296, 0.5146], ["O", 0.5738, 0.8144, 0.7234], ["O", 0.7805, 0.0209, 0.2401], ["Ga", 0.0934, 0.9199, 0.305], ["Ga", 0.5755, 0.188, 0.3706], ["Sn", 0.209, 0.5268, 0.3833], ["O", 0.9226, 0.3318, 0.6794], ["O", 0.1746, 0.8801, 0.3659], ["O", 0.712, 0.1959, 0.6284], ["O", 0.0494, 0.5433, 0.4142], ["O", 0.2888, 0.0795, 0.4818], ["Sn", 0.9308, 0.7507, 0.7055], ["Sn", 0.4285, 0.3588, 0.3458], ["Sn", 0.8942, 0.7932, 0.5574], ["Ga", 0.0893, 0.0617, 0.7256], ["O", 0.7948, 0.4759, 0.4665], ["O", 0.8867, 0.7116, 0.4022], ["O", 0.2707, 0.1331, 0.6964], ["Sn", 0.4697, 0.9163, 0.4541], ["O", 0.6098, 0.559, 0.3483], ["Sn", 0.7552, 0.9247, 0.7586], ["Sn", 0.9525, 0.4076, 0.8527], ["O", 0.2058, 0.5487, 0.6519], ["O", 0.7961, 0.8159, 0.7062], ["O", 0.5542, 0.0681, 0.22], ["O", 0.4263, 0.7303, 0.8812], ["O", 0.2665, 0.5216, 0.4563], ["Sn", 0.833, 0.4291, 0.7167], ["O", 0.4868, 0.4276, 0.7501], ["O", 0.4864, 0.3207, 0.6467], ["Sn", 0.8992, 0.0587, 0.6035], ["O", 0.8284, 0.4772, 0.3646], ["Ga", 0.1503, 0.1031, 0.5117], ["O", 0.7759, 0.3272, 0.5494], ["O", 0.3769, 0.5247, 0.3627], ["O", 0.771, 0.051, 0.5455], ["O", 0.7677, 0.0127, 0.6637], ["O", 0.3991, 0.9187, 0.2911], ["O", 0.7151, 0.8573, 0.8297], ["Ga", 0.8863, 0.336, 0.6063], ["O", 0.7379, 0.4482, 0.6524], ["O", 0.9159, 0.2945, 0.4756], ["Sn", 0.1173, 0.6706, 0.6383], ["O", 0.1316, 0.3863, 0.7457], ["O", 0.3034, 0.6755, 0.7602], ["Ga", 0.3003, 0.2227, 0.6328], ["O", 0.2617, 0.1978, 0.3823], ["Ga", 0.0656, 0.2425, 0.7928], ["Sn", 0.1069, 0.3975, 0.5068], ["O", 0.9304, 0.4291, 0.7795], ["O", 0.0546, 0.1397, 0.6627], ["O", 0.5027, 0.5695, 0.554], ["O", 0.289, 0.3786, 0.6446], ["Ga", 0.4187, 0.5977, 0.4975], ["O", 0.0652, 0.8983, 0.745], ["Sn", 0.4153, 0.9134, 0.6218], ["O", 0.9683, 0.9443, 0.3335], ["O", 0.778, 0.8459, 0.5997], ["O", 0.5471, 0.7726, 0.2835], ["O", 0.4452, 0.9183, 0.7964], ["O", 0.0781, 0.0087, 0.4402], ["Ga", 0.1046, 0.2012, 0.4091], ["Sn", 0.1074, 0.344, 0.6688], ["Ga", 0.8747, 0.3963, 0.4248], ["O", 0.5121, 0.0028, 0.6886], ["Sn", 0.4062, 0.0833, 0.2557], ["Sn", 0.3824, 0.5716, 0.6137], ["O", 0.2801, 0.8138, 0.6778], ["O", 0.4202, 0.2351, 0.2112], ["Ga", 0.7381, 0.1724, 0.5021], ["Sn", 0.8957, 0.893, 0.4056], ["O", 0.3588, 0.374, 0.2796], ["O", 0.0589, 0.5436, 0.5128], ["Ga", 0.3268, 0.847, 0.3526], ["O", 0.512, 0.7868, 0.4987], ["O", 0.2782, 0.1719, 0.567], ["O", 0.0081, 0.2761, 0.5899], ["O", 0.247, 0.7844, 0.5791], ["Sn", 0.3751, 0.2351, 0.7592], ["O", 0.4495, 0.0891, 0.5942], ["O", 0.0018, 0.7244, 0.2909], ["Ga", 0.4203, 0.1431, 0.5282], ["O", 0.9638, 0.5214, 0.6012], ["Ga", 0.251, 0.0366, 0.4128], ["O", 0.8765, 0.4875, 0.8984], ["Ga", 0.4228, 0.8413, 0.729], ["O", 0.025, 0.6102, 0.7105], ["Ga", 0.3273, 0.7273, 0.8283], ["Ga", 0.7597, 0.0753, 0.3892], ["O", 0.7059, 0.8475, 0.3863], ["Sn", 0.6016, 0.4909, 0.6894], ["O", 0.1384, 0.5871, 0.8343], ["O", 0.6792, 0.0071, 0.4539], ["Ga", 0.6049, 0.5052, 0.5236], ["Ga", 0.6547, 0.8106, 0.6573], ["O", 0.7292, 0.2251, 0.4102], ["O", 0.5475, 0.3309, 0.3996], ["O", 0.0885, 0.3337, 0.3766], ["Sn", 0.7036, 0.5267, 0.409], ["O", 0.5419, 0.0866, 0.5014], ["O", 0.5557, 0.6154, 0.6555], ["O", 0.9945, 0.7666, 0.6331], ["O", 0.011, 0.0022, 0.5586], ["O", 0.1395, 0.2472, 0.4825], ["O", 0.5437, 0.3265, 0.5399], ["O", 0.208, 0.9985, 0.2537], ["O", 0.6577, 0.2558, 0.7321], ["O", 0.9503, 0.0749, 0.7621], ["Sn", 0.588, 0.1224, 0.7949], ["O", 0.0085, 0.7349, 0.5213], ["O", 0.4223, 0.0266, 0.3985], ["O", 0.7271, 0.2417, 0.8511], ["O", 0.7781, 0.5748, 0.7347], ["Ga", 0.8886, 0.5296, 0.5306], ["O", 0.491, 0.7849, 0.6184], ["Sn", 0.5994, 0.9635, 0.2704], ["O", 0.0151, 0.2777, 0.8537], ["O", 0.4885, 0.214, 0.3144], ["O", 0.2729, 0.8205, 0.4629], ["Ga", 0.6981, 0.1194, 0.6916], ["H", 0.3657, 0.3147, 0.2542], ["H", 0.513, 0.3077, 0.2119], ["H", 0.059, 0.7066, 0.2687], ["H", 0.8249, 0.9829, 0.2599], ["H", 0.5201, 0.7779, 0.8702], ["H", 0.6852, 0.2797, 0.8725], ["H", 0.9469, 0.5746, 0.9105], ["H", 0.7957, 0.905, 0.8502]]}, "structure_after_r2scan": {"lattice_angstrom": [[11.424, 0.0, 0.0], [-5.712, 9.894, 0.0], [0.0, 0.0, 26.133]], "sites_fractional": [["W", 0.223, 0.6959, 0.0458], ["Se", 0.8916, 0.3626, 0.9822], ["Se", 0.8886, 0.3615, 0.1094], ["W", 0.3885, 0.0292, 0.046], ["Se", 0.0559, 0.6968, 0.9825], ["Se", 0.0556, 0.6956, 0.1097], ["W", 0.2226, 0.1961, 0.0462], ["Se", 0.8884, 0.8626, 0.9826], ["Se", 0.8892, 0.8635, 0.1105], ["W", 0.389, 0.5297, 0.0455], ["Se", 0.0559, 0.1952, 0.9822], ["Se", 0.0557, 0.1958, 0.1103], ["W", 0.5557, 0.8631, 0.0458], ["Se", 0.2223, 0.5292, 0.9816], ["Se", 0.2229, 0.5295, 0.1098], ["W", 0.5548, 0.3627, 0.0459], ["Se", 0.222, 0.0294, 0.9822], ["Se", 0.2227, 0.0297, 0.1103], ["W", 0.7223, 0.6962, 0.0468], ["Se", 0.3883, 0.3625, 0.9818], ["Se", 0.3889, 0.3639, 0.1098], ["W", 0.8883, 0.0295, 0.0463], ["Se", 0.5572, 0.6965, 0.9824], ["Se", 0.5547, 0.6962, 0.1101], ["W", 0.7225, 0.1947, 0.0452], ["Se", 0.389, 0.8632, 0.9819], ["Se", 0.3888, 0.8627, 0.11], ["W", 0.8883, 0.5288, 0.0458], ["Se", 0.5552, 0.1963, 0.9818], ["Se", 0.5569, 0.1957, 0.1091], ["W", 0.0556, 0.8634, 0.0463], ["Se", 0.7213, 0.5304, 0.9828], ["Se", 0.722, 0.5284, 0.1102], ["W", 0.0569, 0.3623, 0.046], ["Se", 0.7222, 0.028, 0.9814], ["Se", 0.7216, 0.0297, 0.1101], ["O", 0.6373, 0.0616, 0.3416], ["O", 0.2592, 0.5058, 0.5533], ["Sn", 0.9982, 0.6533, 0.3676], ["O", 0.7547, 0.5805, 0.5624], ["Sn", 0.5359, 0.6926, 0.3542], ["O", 0.4328, 0.1563, 0.8148], ["O", 0.1792, 0.1803, 0.7884], ["O", 0.7984, 0.8221, 0.4926], ["O", 0.9072, 0.079, 0.4088], ["Ga", 0.1065, 0.5347, 0.7661], ["O", 0.411, 0.7785, 0.3937], ["O", 0.71, 0.0735, 0.7659], ["O", 0.1762, 0.6583, 0.339], ["Ga", 0.6878, 0.8895, 0.505], ["Sn", 0.6013, 0.2776, 0.6095], ["O", 0.5601, 0.5428, 0.4651], ["Ga", 0.1551, 0.7231, 0.5192], ["O", 0.5612, 0.804, 0.7279], ["O", 0.7738, 0.0177, 0.2483], ["Ga", 0.0819, 0.9162, 0.3073], ["Ga", 0.5641, 0.1801, 0.3728], ["Sn", 0.2033, 0.5328, 0.3872], ["O", 0.909, 0.3216, 0.6838], ["O", 0.1615, 0.8741, 0.3693], ["O", 0.6983, 0.1852, 0.6329], ["O", 0.0428, 0.5492, 0.4199], ["O", 0.2886, 0.0983, 0.4818], ["Sn", 0.9178, 0.7398, 0.7111], ["Sn", 0.4176, 0.3478, 0.3478], ["Sn", 0.8791, 0.7865, 0.5597], ["Ga", 0.0745, 0.0521, 0.7306], ["O", 0.7823, 0.4697, 0.4711], ["O", 0.8729, 0.7051, 0.4069], ["O", 0.256, 0.1225, 0.7013], ["Sn", 0.4568, 0.911, 0.4564], ["O", 0.5977, 0.55, 0.352], ["Sn", 0.7416, 0.9135, 0.7639], ["Sn", 0.9363, 0.4012, 0.8598], ["O", 0.193, 0.5381, 0.6543], ["O", 0.7832, 0.8054, 0.7114], ["O", 0.5494, 0.0672, 0.2231], ["O", 0.418, 0.7069, 0.8806], ["O", 0.2583, 0.522, 0.46], ["Sn", 0.8208, 0.418, 0.7229], ["O", 0.4739, 0.4166, 0.7548], ["O", 0.472, 0.3081, 0.652], ["Sn", 0.8853, 0.0493, 0.6075], ["O", 0.8203, 0.4742, 0.3689], ["Ga", 0.1379, 0.0965, 0.514], ["O", 0.7626, 0.3193, 0.554], ["O", 0.3636, 0.5177, 0.3651], ["O", 0.7575, 0.0422, 0.5489], ["O", 0.7538, 0.0023, 0.6676], ["O", 0.3891, 0.9167, 0.2932], ["O", 0.7013, 0.8432, 0.8343], ["Ga", 0.8727, 0.3267, 0.6109], ["O", 0.7247, 0.4368, 0.6578], ["O", 0.9037, 0.2902, 0.4797], ["Sn", 0.1038, 0.6606, 0.6435], ["O", 0.1199, 0.3754, 0.749], ["O", 0.2893, 0.663, 0.764], ["Ga", 0.2853, 0.2095, 0.6372], ["O", 0.2446, 0.1902, 0.3842], ["Ga", 0.0501, 0.2339, 0.7978], ["Sn", 0.0977, 0.3929, 0.5087], ["O", 0.9172, 0.4093, 0.7845], ["O", 0.0409, 0.1284, 0.667], ["O", 0.4988, 0.5716, 0.5589], ["O", 0.2759, 0.3673, 0.6479], ["Ga", 0.4141, 0.5906, 0.4998], ["O", 0.0504, 0.8887, 0.7504], ["Sn", 0.4017, 0.9023, 0.6265], ["O", 0.9561, 0.9375, 0.3375], ["O", 0.7683, 0.8371, 0.6054], ["O", 0.535, 0.7698, 0.2886], ["O", 0.4319, 0.9061, 0.8011], ["O", 0.064, 0.9933, 0.4461], ["Ga", 0.0945, 0.2025, 0.411], ["Sn", 0.0943, 0.3337, 0.6723], ["Ga", 0.8678, 0.396, 0.4287], ["O", 0.4992, 0.9918, 0.6929], ["Sn", 0.3978, 0.0809, 0.2552], ["Sn", 0.3704, 0.5609, 0.6172], ["O", 0.2666, 0.8044, 0.6828], ["O", 0.4115, 0.2271, 0.2088], ["Ga", 0.7262, 0.1664, 0.5066], ["Sn", 0.8834, 0.8869, 0.4092], ["O", 0.3512, 0.3667, 0.2818], ["O", 0.0489, 0.5373, 0.5179], ["Ga", 0.3149, 0.8436, 0.3537], ["O", 0.4985, 0.7807, 0.5009], ["O", 0.2614, 0.1547, 0.5716], ["O", 0.9927, 0.2644, 0.5952], ["O", 0.2346, 0.7724, 0.5841], ["Sn", 0.3594, 0.2247, 0.7642], ["O", 0.4373, 0.0775, 0.5975], ["O", 0.9855, 0.7202, 0.295], ["Ga", 0.4076, 0.1348, 0.5318], ["O", 0.9504, 0.5119, 0.6059], ["Ga", 0.2369, 0.0298, 0.4164], ["O", 0.8457, 0.496, 0.8846], ["Ga", 0.409, 0.8294, 0.7338], ["O", 0.0128, 0.5982, 0.7163], ["Ga", 0.3127, 0.7136, 0.8325], ["Ga", 0.7547, 0.0819, 0.393], ["O", 0.6894, 0.8313, 0.3937], ["Sn", 0.5888, 0.4793, 0.6944], ["O", 0.1247, 0.5788, 0.8388], ["O", 0.6683, 0.0038, 0.4563], ["Ga", 0.5921, 0.4966, 0.5287], ["Ga", 0.6419, 0.7997, 0.6621], ["O", 0.7218, 0.2258, 0.4125], ["O", 0.5363, 0.3233, 0.4025], ["O", 0.0747, 0.3385, 0.384], ["Sn", 0.6907, 0.5189, 0.4128], ["O", 0.5308, 0.0817, 0.5043], ["O", 0.5425, 0.604, 0.6606], ["O", 0.9834, 0.7565, 0.6394], ["O", 0.9966, 0.9952, 0.5611], ["O", 0.1266, 0.2406, 0.4847], ["O", 0.5291, 0.3187, 0.5459], ["O", 0.1995, 0.9983, 0.2578], ["O", 0.6451, 0.2445, 0.7368], ["O", 0.9359, 0.0656, 0.7667], ["Sn", 0.5735, 0.11, 0.7998], ["O", 0.9959, 0.7266, 0.527], ["O", 0.4099, 0.0198, 0.4012], ["O", 0.7086, 0.2214, 0.8564], ["O", 0.7654, 0.5636, 0.7402], ["Ga", 0.8768, 0.5224, 0.5356], ["O", 0.4778, 0.7742, 0.6231], ["Sn", 0.59, 0.9613, 0.2733], ["O", 0.0029, 0.2741, 0.8583], ["O", 0.4752, 0.2058, 0.317], ["O", 0.2629, 0.8311, 0.471], ["Ga", 0.6852, 0.1091, 0.6962], ["H", 0.3689, 0.3183, 0.2546], ["H", 0.5056, 0.2844, 0.2004], ["H", 0.0316, 0.6935, 0.2706], ["H", 0.8136, 0.9742, 0.2677], ["H", 0.5116, 0.7561, 0.869], ["H", 0.6615, 0.2442, 0.882], ["H", 0.9118, 0.5826, 0.8986], ["H", 0.7759, 0.8964, 0.8572]]}, "definitions": "The barrier for holes is the channel's valence edge less the insulator's, and that for electrons is the insulator's conduction edge less the channel's. By our own rule, the glass's valence edge passes over one filled level for every 20 anions, which in oxides usually puts it 0.2 to 0.7 eV under the highest, and with nitrogen can put it further. Its conduction edge passes over up to as many empty levels that are spread over fewer than ten atoms.", "run_times": ["r²SCAN and HSE06 on the channel in our DFT code, 2 runs (3 to 12 atoms): 24 to 45 s each on 16 vCPUs (AMD EPYC, Intel Xeon).", "melt, quench and vibrations of the glass with PET-MAD, 6 runs (121 atoms): 1,995 to 3,324 s each on 4 vCPUs (AMD EPYC).", "r²SCAN relaxation of the glass in our DFT code, 6 runs (121 atoms): 168 to 764 s each on 16 vCPUs (AMD EPYC, Intel Xeon).", "levels of the glass in our DFT code, once with HSE06 and twice with dielectric-dependent PBE0, 6 runs (121 atoms): 390 to 684 s each on 16 vCPUs (AMD EPYC, Intel Xeon).", "melt and quench of the film with PET-MAD, 16 runs (144 atoms): 1,866 to 4,532 s each on 4 vCPUs (AMD EPYC).", "relaxation of the sheet on the film with PET-MAD and D3, 16 runs (180 atoms): 443 to 1,261 s each on 4 vCPUs (AMD EPYC).", "r²SCAN+rVV10 relaxation of the stack in our DFT code, 16 runs (180 atoms): 93 to 167 s each on 16 vCPUs (AMD EPYC, Intel Xeon)."]}